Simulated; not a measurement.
{"formula": "InTe", "space_group": "P6_3/mmc", "property": "orbital make-up of the electronic states", "method": {"name": "r²SCAN+rVV10, with Löwdin's projections of the states", "program": "our DFT code", "known_error": "In our tests on 61 crystals, our DFT code and VASP agreed within 0.05 eV on a centre and 1 point on a share nine times in ten, but another choice of orbitals often changes a share by 10 to 60% of itself, and typically moves a centre by 0.1 eV, or by 0.3 for an early metal's d and 0.7 for a metal's p."}, "notes": ["Our DFT code projects the states on free atoms' orbitals, made orthogonal by Löwdin's method, and our own script averages over energy, so counts and shares are approximate.", "A shell's centre is the mean energy of the middle 80% of its filled states, over all its element's atoms, and its marks are the means around their 10% and 90% points. Its count includes its share of the bonds, so a formally empty shell has one too.", "Energies are from the valence-band top, and states are counted down to −17 eV. A shell may have gaps between its marks, so its centre is a mean and needn't be a level. Weight in a distant band can pull a mark far out, and the centre too.", "The shares of the highest filled and the lowest empty state are means over any states that are degenerate with them. Those within 0.3 eV can differ, since a flatter band nearby can outweigh that state.", "The rest of the states lies in shells that aren't named, such as most elements' outer s, or in no orbital, as between the atoms.", "These states are calculated without spin–orbit coupling, which would split In 5p and Te 5p.", "The remaining notes are on the crystal's structure and ground state.", "Without spin–orbit coupling, a narrow gap in r²SCAN+rVV10 of a compound of Sb, Te, Hg or Tl can be too wide as well as too narrow.", "With spin–orbit coupling a gap in r²SCAN+rVV10 is usually too narrow, so it needn't be nearer the real one than the gap without."], "values": {"filled_shells": {"In 5s": {"electrons_per_atom": 1.2, "centre_eV": -5.93, "lower_mark_eV": -9.8, "upper_mark_eV": -3.0}, "In 5p": {"electrons_per_atom": 1.8, "centre_eV": null, "lower_mark_eV": null, "upper_mark_eV": -1.5}, "Te 5s": {"electrons_per_atom": 1.7, "centre_eV": -11.27, "lower_mark_eV": -12.2, "upper_mark_eV": -7.4}, "Te 5p": {"electrons_per_atom": 4.3, "centre_eV": -2.73, "lower_mark_eV": -5.5, "upper_mark_eV": -1.4}}, "shares_within_0.3_eV_of_the_valence_band_top_percent": {"Te 5p": 71, "In 5p": 20, "In 5s": 5, "Te 5s": 2, "the rest": 2}, "shares_within_0.3_eV_of_the_conduction_band_bottom_percent": {"In 5s": 49, "Te 5p": 36, "In 5p": 5, "Te 5s": 3, "the rest": 7}, "shares_of_the_highest_filled_state_percent": {"Te 5p": 71, "In 5p": 22, "In 5s": 2, "Te 5s": 2, "the rest": 2}, "shares_of_the_lowest_empty_state_percent": {"In 5s": 51, "Te 5p": 35, "In 5p": 3, "Te 5s": 3, "the rest": 7}}, "structure": {"cell": {"a": 4.307, "c": 17.887}, "sites": [["In", "4f", "1/3", "2/3", 0.1723], ["Te", "4f", "1/3", "2/3", 0.595]], "relaxed_in": "r²SCAN+rVV10", "starting_structure": "a calculated one from the Alexandria database"}, "ground_state": {"method": "r²SCAN+rVV10", "program": "our DFT code", "energy_above_hull_meV_per_atom": 0, "magnetic_order": "none"}, "notes_on_the_results": {"notes": ["Part of In 5p lies far down, among the s bands, which pull its lower mark down to −11.4 eV, and can pull its centre too, which comes out at −4.00 eV, so neither is given as a value."]}, "run_times": {"this_property": ["Our DFT code, r²SCAN+rVV10 single point with density of states (8 atoms, 192 k-points, 900-point k-mesh for the density of states): 17 s on 16 vCPUs (AMD EPYC)."]}}